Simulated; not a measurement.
{"formula": "Hf4GaC2Se", "space_group": "P-6m2", "property": "plasma frequency and Fermi velocity", "method": {"name": "r²SCAN", "program": "The DFT code and BoltzTraP2 26.3.1", "known_error": "In our tests on 28 metals, its plasma frequencies missed the measured ones by 13% in the median and were mostly too high, most of all in the magnets Fe and FeSn, at 1.7 and 2.6 times the measured."}, "notes": ["BoltzTraP2 interpolated the bands from 132 irreducible k-points. The sums over the Fermi surface are at 300 K, without spin–orbit coupling. The plasma frequency is Drude's, unscreened. All electrons are taken to have one mean free path λ, which isn't calculated. Correlations that make electrons heavier are left out."], "structure": {"cell": {"a": 3.356, "c": 13.161}, "sites": [["Hf", "2g", 0, 0, 0.3522], ["Hf", "2h", "1/3", "2/3", 0.1679], ["Ga", "1a", 0, 0, 0], ["C", "2i", "2/3", "1/3", 0.2608], ["Se", "1d", "1/3", "2/3", 0.5]], "relaxed_in": "r²SCAN", "starting_structure": "a calculated one from the Open Quantum Materials Database"}, "values": {"plasma_frequency_eV": 3.39, "rms_fermi_velocity_1e5_m_per_s": 6.35, "resistivity_times_mean_free_path_1e-16_ohm_m2": 27.5, "lowest_plasma_frequency_eV": 2.22, "highest_plasma_frequency_eV": 3.85, "resistivity_times_mean_free_path_along_best_axis_1e-16_ohm_m2": 21.9, "resistivity_times_mean_free_path_along_worst_axis_1e-16_ohm_m2": 55.8}, "ground_state": {"method": "r²SCAN", "program": "dft", "energy_above_hull_meV_per_atom": 21, "magnetic_order": "none"}, "notes_on_the_results": {"notes": ["The plasma frequency is 3.85 eV in the ab plane and 2.22 along c, with a root mean square of 3.39. On their own k-mesh, these sums have 0.18 states per eV and atom at the Fermi level.", "The resistivity times λ is 21.9 × 10⁻¹⁶ Ω m² in the ab plane and 55.8 along c, with a harmonic mean of 27.5."]}, "run_times": {"this_property": ["r²SCAN single point with band energies, 2 runs (8 atoms, 432 k-points): 23 s (bands at 72 k-points) and 30 s (bands at 132 k-points) on 4 vCPUs (AMD EPYC).", "r²SCAN single point with band energies (8 atoms, 432 k-points, bands at 320 k-points): 23 s on 16 vCPUs (AMD EPYC).", "BoltzTraP2, band interpolation and Boltzmann transport, 2 runs (8 atoms, 5 bands): 5 s (72 irreducible k-points) and 5 s (132 irreducible k-points) on 4 vCPUs (AMD EPYC).", "Together these used 10 vCPU-minutes."]}}